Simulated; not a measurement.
{"formula": "Hf2TiRh3", "space_group": "P-3m1", "property": "plasma frequency and Fermi velocity", "method": {"name": "r²SCAN", "program": "The DFT code and BoltzTraP2 26.3.1", "known_error": "In our tests on 28 metals, its plasma frequencies missed the measured ones by 13% in the median and were mostly too high, most of all in the magnets Fe and FeSn, at 1.7 and 2.6 times the measured."}, "notes": ["BoltzTraP2 interpolated the bands from 1661 irreducible k-points. The sums over the Fermi surface are at 300 K, without spin–orbit coupling. The plasma frequency is Drude's, unscreened. All electrons are taken to have one mean free path λ, which isn't calculated. Correlations that make electrons heavier are left out."], "caution": "The crystal's structure or ground state is in some doubt; see the notes after the results.", "structure": {"cell": {"a": 4.528, "c": 5.557}, "sites": [["Hf", "2d", "1/3", "2/3", 0.3257], ["Ti", "1a", 0, 0, 0], ["Rh", "1b", 0, 0, 0.5], ["Rh", "2d", "1/3", "2/3", 0.8357]], "relaxed_in": "r²SCAN", "starting_structure": "a calculated one from the Alexandria database"}, "values": {"plasma_frequency_eV": 5.84, "rms_fermi_velocity_1e5_m_per_s": 4.45, "resistivity_times_mean_free_path_1e-16_ohm_m2": 6.83, "lowest_plasma_frequency_eV": 5.71, "highest_plasma_frequency_eV": 6.1, "resistivity_times_mean_free_path_along_best_axis_1e-16_ohm_m2": 6.34, "resistivity_times_mean_free_path_along_worst_axis_1e-16_ohm_m2": 7.11}, "ground_state": {"method": "r²SCAN", "program": "dft", "energy_above_hull_meV_per_atom": 92, "magnetic_order": "none"}, "notes_on_the_results": {"notes": ["The plasma frequency is 5.71 eV in the ab plane and 6.10 along c, with a root mean square of 5.84. On their own k-mesh, these sums have 1.08 states per eV and atom at the Fermi level.", "The resistivity times λ is 7.11 × 10⁻¹⁶ Ω m² in the ab plane and 6.34 along c, with a harmonic mean of 6.83.", "The remaining notes are on the crystal's structure and ground state.", "The crystal lies 92 meV per atom above another structure of this formula, one built by analogy with a form of Zr₂TiRh₃, in space group Immm."]}, "run_times": {"this_property": ["r²SCAN single point with band energies, 5 runs (6 atoms, 525 k-points): from 12 s (bands at 102 k-points) to 42 s (bands at 320 k-points) on 4 vCPUs (Intel Xeon), summing to 2.2 min.", "r²SCAN single point with band energies, 3 runs (6 atoms, 525 k-points): from 11 s (bands at 606 k-points) to 17 s (bands at 831 k-points) on 16 vCPUs (Intel Xeon), summing to 44 s.", "BoltzTraP2, band interpolation and Boltzmann transport, 4 runs (6 atoms): from 8 s (6 bands, 102 irreducible k-points) to 23 s (7 bands, 1,661 irreducible k-points) on 4 vCPUs (AMD EPYC), summing to 49 s.", "Together these used 24 vCPU-minutes."]}}